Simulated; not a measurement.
{"formula": "Mg2GeS4", "space_group": "Pnma", "property": "point defect", "of": {"defect": "N on S's site", "site": ["S", "4c", 0.4075, 0.25, 0.2763]}, "method": {"name": "r²SCAN supercell at one k-point, searched from several starting structures in PBEsol, corrected for its size, and set against HSE06's band edges", "program": "VASP 6.6.1, with our DFT code for the band edges and the permittivity, and pydefect 0.10.1 for the correction", "known_error": "Twenty-four acceptors' levels were 0.26 eV from measured ones on average, and mostly too deep, and localised holes were up to 0.8 eV too deep; formation energies were 0.5 eV off for Schottky and Frenkel pairs, nearly all in halides, and a like calculation of neutral oxygen vacancies was 0.8 eV off."}, "notes": ["N₂ is taken as no richer than at 1000 K and 1 bar, and all else is at 0 K.", "The remaining notes are on the crystal's structure and ground state.", "The gap in r²SCAN is typically 20 to 30% too narrow, by our tests."], "caution": "Some of these results are doubtful; see the notes after them.", "structure": {"cell": {"a": 12.83, "b": 7.463, "c": 6.024}, "sites": [["Mg", "4a", 0, 0, 0], ["Mg", "4c", 0.2307, 0.25, 0.4957], ["Ge", "4c", 0.4107, 0.25, 0.913], ["S", "4c", 0.0685, 0.25, 0.744], ["S", "4c", 0.4075, 0.25, 0.2763], ["S", "8d", 0.167, 0.5179, 0.2492]], "relaxed_in": "r²SCAN", "starting_structure": "a calculated one from the Materials Project"}, "values": {"host_band_gap_eV": 3.5, "stable_charges": null, "transition_levels": [{"charges": "+2/+1", "above_valence_band_eV": null, "below_conduction_band_eV": null}, {"charges": "+1/0", "above_valence_band_eV": null, "below_conduction_band_eV": null}, {"charges": "0/-1", "above_valence_band_eV": 0.86, "below_conduction_band_eV": 2.63, "kind": "hole localised at the defect"}], "formation_energy_with_fermi_level_at_valence_band_top_eV": {"+2": 2.76, "+1": null, "0": 3.2, "-1": 4.06}, "formation_energy_with_fermi_level_in_mid_gap_eV": 2.31, "growth_for_these_energies": {"favours_the_defect": "most", "chemical_potentials_from_elements_at_0_K_eV": {"N": -1.03, "S": -0.73}, "in_equilibrium_with": ["elemental Ge", "N₂ gas at 1000 K and 1 bar", "solid MgS from the Materials Project"]}, "unpaired_electrons": {"+2": 1, "+1": 0, "0": 1, "-1": 0}, "capture_of_a_carrier": {"charge_before": 0, "captures": "electron", "zero_phonon_line_eV": 2.63, "relaxation_energy_eV": 0.93, "mean_phonon_energy_meV": 33, "huang_rhys_factor": 28.0, "classical_barrier_to_nonradiative_capture_eV": 0.78, "emission_peak_if_radiative_eV": 1.7, "emission_width_at_300_K_eV": 0.55}}, "ground_state": {"method": "r²SCAN", "program": "our DFT code", "energy_above_hull_meV_per_atom": 0, "magnetic_order": "none"}, "notes_on_the_results": {"notes": ["Charges from +3 to −1 were calculated, in a supercell of 56 atoms whose images lie 9.6 Å apart. There, at one mean-value k-point, away from Γ, VASP relaxed 22 defect structures with PBEsol, and then, with r²SCAN, the best at each charge that the defect held. A relaxation stops, often at its first step in the second functional, once it is predicted to gain under 4 meV more in the first or 8 meV in the second, and that gain is counted. One that runs out of steps may have up to 50 meV left. The size correction (after Kumagai and Oba) uses a static permittivity of 8.8 to 10.0 by axis. Of three sites it is on the one that is lowest at a charge of −1, by 0.07 and 0.31 eV in PBEsol. Its other charges were started only there, and on another site its levels may differ.", "Aligned by the mean electrostatic potential, HSE06's valence-band top lies 0.46 eV below r²SCAN's, and its conduction-band bottom 0.24 eV above r²SCAN's, whose gap is 2.80 eV with the supercell's settings. Unless it is said below, a deep level stays put while those edges move, so its depth changes by that edge's shift.", "The charges' crossing (+2/−1) lies 0.43 eV above the valence-band top. At the level (0/−1) the hole is localised on a single N (one with 1 Ge and 3 Mg neighbours). Its energy is taken from the orbital that it empties, in the distorted cell with that orbital filled, since r²SCAN would spread it out, and moves with the valence-band top from r²SCAN to HSE06.", "At a charge of −1, it has 1 Ge at 1.81 Å and 3 Mg at 2.14 to 2.17 Å, where S had 1 Ge at 2.19 Å and 3 Mg at 2.59 to 2.62 Å. At a charge of +2, with one unpaired electron and 77% of the atoms' spin on one S and one N, it has 1 S at 1.68 Å, 1 Ge at 1.92 Å and 2 Mg at 2.25 to 2.36 Å, where S had 1 Ge at 2.19 Å and 3 Mg at 2.59 to 2.62 Å (of which 1 Mg is now 3.78 Å away), and lies 0.5 Å off the site, and one S atom has moved 2.3 Å towards the defect's site. At a charge of 0 the defect has the localised hole. 72% of its orbital is on one N. The N's bond to Ge, of 1.81 Å, lengthens by 0.06 Å, and its 3 bonds to Mg, of 2.14 to 2.17 Å, lengthen by between 0.13 and 0.32 Å. The N moves 0.19 Å relative to those neighbours.", "At a charge of +1 it or the atoms near it can rearrange, but the best such structure that was found misses being stable by 0.76 eV where it comes nearest: it has 1 S at 1.79 Å, 1 Ge at 1.96 Å and 2 Mg at 2.21 to 2.26 Å, where S had 1 Ge at 2.19 Å and 3 Mg at 2.59 to 2.62 Å (of which 1 Mg is now 3.35 Å away), and lies 0.5 Å off the site, and one S atom has moved 1.7 Å towards the defect's site.", "At a charge of 0 the defect can capture an electron from the conduction-band bottom, which frees 2.63 eV. The atoms then move, by 2.6 amu^½ Å in mass-weighted distance, and give 0.93 eV to phonons, so the emission peaks at 1.70 eV. Of that relaxation, 0.19 eV is the correction for the cell's size, mostly for the ions' polarisation beyond it. The motion and its forces are only those within the cell. By the forces that set off that motion, the phonons' mean energy is 33 meV, and so the Huang–Rhys factor is 28. That makes the band 0.41 eV wide at half its height in the cold, and 0.55 eV at 300 K. The two states' parabolas cross 0.78 eV up, which is the classical barrier to capture without light. Any error in HSE06's gap passes into these energies. Stiff modes rule the phonons' mean energy, so the Huang–Rhys factor is a lower bound. The electron is taken from its band's edge, though by this method it first traps itself in this crystal, by perhaps 0.16 eV, which would lower the zero-phonon line by as much. In our tests in GaN, this method's emission peaks were 0.15 to 0.9 eV too low.", "The closed shell at a charge of +1 came out unstable beside a stable open one, from whose structure it wasn't started. So a lower form or spin of it may have been missed, and its energy and levels aren't settled.", "These numbers aren't settled, and are only for information. The charges that came out stable are +2, 0 and −1. With the Fermi level at the valence-band top, the formation energy came out at 3.74 eV at a charge of +1. Counted from the valence-band top, the runs put the level (+2/0) at 0.22 eV.", "Only the nearest neighbours are listed, so longer bonds may be left out. HSE06 often makes so wide a gap too narrow, by a few tenths of an eV or, in the widest, by over 2 eV, so levels may lie further from one edge or both than is given, and one just inside the true gap may be missed. The edges' error also passes into the formation energies of charged states, and of those with a shallow or localised carrier."]}, "run_times": {"this_property": ["Our DFT code, r²SCAN single point (28 atoms, 18 k-points): 12 s on 4 vCPUs (AMD EPYC).", "Our DFT code, HSE06 single point with band energies (28 atoms, 18 k-points, bands at 1 k-point): 98 s on 32 vCPUs (AMD EPYC).", "Our DFT code, r²SCAN single point with band energies (28 atoms, 32 k-points, bands at 4 k-points): 22 s on 4 vCPUs (AMD EPYC).", "Our DFT code, r²SCAN DFPT Γ-point phonons, permittivity and Born charges with their ground state (28 atoms, 36 k-points, further k-points of its own for the field's response): 2.9 min on 16 vCPUs (AMD EPYC).", "pydefect, finite-size charge corrections, 33 runs: 2 to 4 s each on 4 vCPUs, summing to 94 s.", "Its runs, timed or not, include those on the perfect crystal, and any on an element, but not those behind its hull of competing phases."]}}